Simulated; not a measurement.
{"formula": "Mg2Zr3NiIr2Al", "space_group": "Amm2", "property": "optical response and colour of a metal", "method": {"name": "r²SCAN", "program": "dft", "known_error": "In our tests on 21 metals, its reflectance near 633 nm missed the measured one by 4 percentage points in the median, but by 19 to 28 in copper, TiN and AuAl₂, and in an earlier test by 38 in VN."}, "notes": ["The spectrum is that of independent particles, without local fields or spin–orbit coupling. The free electrons' damping isn't calculated, but taken as 0.1 eV. The transitions between bands are smeared by 0.1 eV, and their lifetimes, which would smooth peaks and dips, are left out.", "A reflectance is a flat surface's at normal incidence, and the colour is that of its mirror reflection in daylight. They and ε are means over polarisations. The film is free-standing and has that mean ε, and the sunlight is AM1.5G. The sphere is far smaller than the wavelength, and a value for a range is a mean over photon energy.", "The lowest plasmon is taken as the first energy at which ε₁ rises through zero with an ε₂ under 2, or under 5 if that zero is sharp. The strongest peak of energy loss can lie far higher. Over 8 eV ε₁ often grazes zero, so the plasmon can be many eV wide, and another zero could have counted. Its energy hasn't been tested against measurement."], "structure": {"cell": {"a": 3.464, "b": 12.599, "c": 7.294}, "sites": [["Mg", "4d", 0, 0.1208, 0], ["Zr", "2b", 0.5, 0, 0.303], ["Zr", "4e", 0.5, 0.2013, 0.6684], ["Ni", "2b", 0.5, 0, 0.8458], ["Ir", "4d", 0, 0.1651, 0.379], ["Al", "2a", 0, 0, 0.6268]], "relaxed_in": "r²SCAN", "starting_structure": "a calculated one from the Open Quantum Materials Database"}, "values": {"unscreened_plasma_energy_of_free_electrons_eV": 3.38, "least_unscreened_plasma_energy_over_polarisations_eV": 2.31, "polarisation_of_plasmon_and_onset": "along a", "lowest_plasmon_eV": 15.17, "interband_onset_eV": null, "reflectance_percent": {"450 nm": 51, "550 nm": 57, "633 nm": 58, "650 nm": 59}, "permittivity_at_633_nm": {"ε1": -3.1, "ε2": 23}, "interband_ε2": {"0.5 eV": 106, "0.75 eV": 51, "1 eV": 32, "1.25 eV": 29, "1.5 eV": 27, "2 eV": 22, "3 eV": 13, "5 eV": 7.8}, "plasmonic_quality_−ε1/ε2_at_633_nm": 0.14, "colour_CIELAB": {"L*": 80, "a*": -1, "b*": 5, "C*": 5}, "sunlight_absorbed_by_an_opaque_piece_percent": 40, "daylight_through_a_10_nm_film_percent": 22, "width_of_hyperbolic_range_eV": 0.0, "absorption_of_a_small_sphere_in_water_um2_per_um3": {"400 to 700 nm": 15, "700 to 1350 nm": 4.9}, "mean_interband_ε2_from_800_to_2500_nm": 43}, "ground_state": {"method": "r²SCAN", "program": "dft", "energy_above_hull_meV_per_atom": 39, "magnetic_order": "none"}, "notes_on_the_results": {"notes": ["The free electrons' plasma energy is 3.38 eV (4.5 along a, 2.9 along b and 2.3 along c). The plasmon is given for light polarised along a, where the crystal conducts best. That polarisation's ε₁ first rises through zero at 3.16 eV, but with an ε₂ of 14 that is too damped to count as a plasmon. The lowest zero that is sharp, or has little loss, is the plasmon at 15.17 eV.", "For light polarised along a, the ε₂ of the transitions between bands is already over 1 at 0.3 eV, the lowest energy that is looked at, so no onset is given. A clear window, in which it stays under 1 just above the plasmon, is looked for only where the plasmon lies under 5 eV.", "At 633 nm, depending on the polarisation, it reflects 56% along a, 59% along b and 60% along c, a contrast of 4 points.", "The absorption of a small sphere of it in water has no strong, clear peak between 0.5 and 5 eV, but rises to 68 μm² per μm³ by 5 eV. The sphere's plasmon needs ε₁ near −3.5 and a small ε₂.", "From 1.09 eV to 1.86 eV, ε₁ is negative for one polarisation and positive for another, and that is the widest of several such stretches. But to count as hyperbolic it has to be larger in size than ε₂ in both, and no such range is 0.05 eV wide. Within that stretch it comes nearest at 1.47 eV, where ε is −5.7 + 24i along a, 6.2 + 26i along b and 0.75 + 30i along c."]}, "run_times": {"this_property": ["r²SCAN single point with independent-particle optics (9 atoms, 396 k-points, 99-point k-mesh for the optics, 136 bands, k·p interpolation between the k-points): 98 s on 4 vCPUs (AMD EPYC)."]}}